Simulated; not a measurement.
{"property": "adsorption energy beyond DFT", "adsorbate": "RuCp2", "adsorbate_name": "bis(cyclopentadienyl)ruthenium", "adsorbate_formula": "C10H10Ru", "surface": "bare Cu(111)", "series": ["Adsorption of compounds of Ru on bare Cu(111), changing the ligands", "Adsorption of the compounds MCp2 on bare Cu(111), changing the central atom M", "Adsorption of RuCp2 on the close-packed faces of bare metals, changing the metal", "Adsorption of RuCp2 on bare Cu, changing the face", "Adsorption of RuCp2 on the metals, nitrides and oxides that meet in selective deposition, changing the surface"], "definition": "The energy of the slab with one adsorbate, less those of the relaxed clean slab and the free adsorbate, so that a negative one means binding. It has no zero-point, thermal or spin–orbit term.", "slab": "The slab was cut from the bulk crystal, with 4 atomic layers. The lowest 2 are held at the bulk's places. Its cell has 64 Cu, and one adsorbate on one side, which is 1.14 per nm².", "structures": "A value beyond DFT is from single points on r²SCAN+rVV10's lattice and structures, and not at its own minimum. The structure with the adsorbate is the lowest found in which it stays whole, from poses that learned potentials proposed. Its C is near enough to the surface's Cu for a long or partial bond.", "methods": {"RPA": "Exact exchange and the RPA's correlation on PBEsol's orbitals, with PAW, cutoffs of 570 eV for the orbitals and 200 eV for the response, and the DFT code's own corrections for that cutoff and for the mesh. It takes the whole slab, without spin, in a cell 26 Å high, with a shifted 2×2 mesh, and the free adsorbate in a box. The slab has Fermi–Dirac smearing of 0.1 eV.", "the functionals": "Plane-wave PAW DFT, with a dipole correction and Gaussian smearing of 0.2 eV, extrapolated to none. r²SCAN+rVV10 relaxed the slabs at a cutoff of 570 eV with a shifted 2×2 mesh, and their energies are single points with a shifted 4×4 mesh. rev-vdW-DF2 and vdW-DF2 each relaxed the lowest structure and its references again, with no search of its own (so a looser form may be lower in it) and with the slab scaled to its own lattice, at 510 eV (570 for vdW-DF2). The free adsorbate is in a box, at Γ with 0.01 eV of smearing, relaxed from a conformer that the learned potential OrbMol chose. The DFT code's cutoffs are the middle of a smooth edge, and its single points have its search for lower electronic states. The slab's runs have no spin, and that with the adsorbate was tested for a magnetic state."}, "known_errors": {"beyond DFT": "This sort of face and adsorbate is unchecked against measurements. Against 16 measured energies of NH₃ and small organic molecules on Cu, Ag, Au and Pt, RPA erred by 0.12 eV (18%) on average, and missed our marks for changes between like cases; r²SCAN+rVV10 erred by 0.22 eV (31%) in the same cases. In tests of convergence alone, a finer mesh or a higher response cutoff moved the RPA by 0.01 eV (1%) on average.", "the functionals": "Against 16 measured energies of NH₃ and small organic molecules on Cu, Ag, Au and Pt, r²SCAN+rVV10 failed our check. It missed them by 0.22 eV on average (31% of their mean), always binding too strongly, and changes between like cases by 0.22 eV (42%). The other methods' errors in the energies were 11% in rev-vdW-DF2, 34% in vdW-DF2 and 55% in RPBE (4 cases). None of those adsorbates had Ru. Against the RPA on its own structures, on Cu, Ru, Mo and TiN, r²SCAN+rVV10 bound molecules more strongly by 0.42 eV on average (44%, in 38 cases), and atoms and radicals by 0.45 eV (12%, in 17). rev-vdW-DF2 did so by 21% and 13%. In 70 random cases, two searches that were at least as thorough as this one differed by over 0.05 eV in five (by up to 1.2 eV, or about 50%), and in a sixth only one of them found a minimum with the molecule whole. So a lower structure is missed in a few per cent or more. In 25 cases, 1.3 to 2 times the area moved the energy by 0.02 eV on average (1%), and 0.19 at most. On ten metallic faces two more held layers moved CO's and O's energies by 0.06 eV on average (2%), and by 0.13 at most."}, "adsorption_energy_eV": {"RPA": -0.49, "r²SCAN+rVV10": -0.78, "rev-vdW-DF2": -0.57, "vdW-DF2": -0.45}, "agreement": "All the methods agree on the sign.", "structure": {"about": "In Å, from the slab's nearest atom, with z along the outward normal.", "cell_ang": [[10.07, 0.0, 0.0], [-5.035, 8.721, 0.0], [0.0, 0.0, 27.0]], "adsorbate": ["Ru -0.07 -1.38 4.59", "C -0.84 -2.31 6.40", "C -1.22 -0.93 6.38", "C -0.02 -0.15 6.38", "C 1.09 -1.04 6.40", "C 0.58 -2.38 6.41", "H -1.52 -3.15 6.41", "H -2.22 -0.54 6.37", "H 0.03 0.93 6.37", "H 2.13 -0.76 6.40", "H 1.17 -3.28 6.43", "C -1.20 -0.98 2.77", "C -0.82 -2.36 2.79", "C 0.61 -2.43 2.80", "C 1.12 -1.09 2.79", "C 0.00 -0.19 2.77", "H -2.21 -0.59 2.76", "H -1.50 -3.20 2.81", "H 1.20 -3.33 2.82", "H 2.16 -0.80 2.79", "H 0.05 0.89 2.77"], "nearest_atoms_of_the_slab": ["Cu 0.00 0.00 0.00", "Cu -1.27 -2.21 0.00", "Cu -2.53 -0.01 -0.03", "Cu 1.27 -2.21 0.00", "Cu 2.53 -0.01 -0.03", "Cu -2.52 -4.38 -0.02", "Cu 0.00 -4.39 -0.03", "Cu 1.26 2.17 -0.02", "Cu 2.52 -4.38 -0.02", "Cu -1.26 2.17 -0.02", "Cu 3.78 -2.20 -0.02", "Cu -3.79 -2.20 -0.02"]}, "run_times": ["the RPA on PBEsol's orbitals, in the DFT code (85 atoms): 169 s on one H200.", "the RPA on PBEsol's orbitals, in the DFT code (64 atoms): 168 s on one H100.", "the RPA on PBEsol's orbitals, for the free adsorbate, in the DFT code (21 atoms): 56 s on one H200."]}